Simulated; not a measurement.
{"formula": "Sr3Rh4Ge4", "space_group": "Immm", "property": "relaxed structure and formation energy", "method": {"name": "r²SCAN", "program": "dft", "known_error": "On alloys and other crystals with few anions or none in our tests, it missed measured formation enthalpies by 0.05 eV per atom and volumes by 1.5% on average. Its competing phases and elements may have used any of our builds. Put on one zero, their energies agreed within 0.13 meV per atom in nine of ten, but about one magnetic run in fifty ended in another state."}, "notes": ["A learned potential took the relaxation's first steps, and DFT finished it. No distortion of lower symmetry was looked for, except any that an order of spins or orbitals brings, so the crystal may be unstable against one.", "The hull is built from a list of measured and predicted phases of these elements, in the same method. Most of those were relaxed by a learned potential and then loosely by DFT, which in a few left the potential's cell as it was.", "In our tests the cohesive energies of 22 transition metals missed by 0.4 eV per atom on average, and a compound carries its elements' errors in proportion.", "The states at the Fermi level are averaged over about 0.1 eV.", "A label such as Sr1 counts that element's sites, in the structure's order.", "The formation energy is relative to fcc Sr (ferromagnetic in r²SCAN, unlike the real metal; the moments lower that metal by about 8 meV per Sr atom), fcc Rh and diamond Ge."], "caution": "Some of these results are doubtful; see the notes after them.", "structure": {"cell": {"a": 4.142, "b": 4.425, "c": 25.166}, "sites": [["Sr", "2a", 0, 0, 0], ["Sr", "4j", 0.5, 0, 0.1453], ["Rh", "4i", 0, 0, 0.2486], ["Rh", "4j", 0.5, 0, 0.399], ["Ge", "4i", 0, 0, 0.4499], ["Ge", "4j", 0.5, 0, 0.2998]], "relaxed_in": "r²SCAN", "before_relaxation": {"source": "a calculated one from the Alexandria database", "space_group": "Immm", "cell": {"a": 4.184, "b": 4.443, "c": 25.345}, "sites": [["Sr", "2a", 0, 0, 0], ["Sr", "4j", 0.5, 0, 0.1455], ["Rh", "4i", 0, 0, 0.2486], ["Rh", "4j", 0.5, 0, 0.3992], ["Ge", "4i", 0, 0, 0.4498], ["Ge", "4j", 0.5, 0, 0.3002]]}}, "values": {"formation_energy_eV_per_atom": -0.75, "energy_above_hull_meV_per_atom": 50, "cohesive_energy_eV_per_atom": 4.63, "band_gap_eV": 0.0, "states_at_fermi_level_per_eV_per_atom": 0.41, "unenhanced_sommerfeld_coefficient_mJ_per_K2_per_mol_of_atoms": 0.96, "density_g_per_cm3": 6.95, "volume_Å3_per_atom": 20.97, "magnetic_order": "none", "dimensions_of_bonding": 3, "is_polar": false, "nearest_neighbours_Å": {"Rh–Ge": 2.43, "Sr–Rh": 3.23, "Sr–Ge": 3.26}, "neighbours": {"Sr1": "8 Ge at 3.28 Å and 4 Rh at 3.37 Å", "Sr2": "8 Rh (4 at 3.23, 2 at 3.32 and 2 at 3.47 Å) and 6 Ge (2 at 3.26 and 4 at 3.33 Å) [1 more Ge at 3.89 Å]", "Rh1": "4 Ge (2 at 2.44 and 2 at 2.53 Å), 4 Rh at 3.03 Å and 4 Sr (2 at 3.32 and 2 at 3.47 Å)", "Rh2": "3 Ge (2 at 2.43 and 1 at 2.50 Å) and 6 Sr (4 at 3.23 and 2 at 3.37 Å)", "Ge1": "2 Rh at 2.43 Å, 1 Ge at 2.52 Å and 6 Sr (2 at 3.26 and 4 at 3.28 Å)", "Ge2": "5 Rh (2 at 2.44, 1 at 2.50 and 2 at 2.53 Å) and 4 Sr at 3.33 Å [1 more Sr at 3.89 Å]"}, "lowest_mixture_of_other_formulas": [{"formula": "SrRhGe", "space_group": "P4/nmm", "share_of_atoms": 0.545, "formation_energy_eV_per_atom": -0.758, "structure_is_from": "OQMD"}, {"formula": "SrRh2Ge2", "space_group": "I4/mmm", "share_of_atoms": 0.455, "formation_energy_eV_per_atom": -0.85, "structure_is_from": "the Materials Project"}], "energy_above_that_mixture_meV_per_atom": 50}, "notes_on_the_results": {"notes": ["Another structure of this formula, one from Alexandria in space group I-43m, lies 38 meV per atom below the crystal. That structure has a formation energy of −0.789 eV per atom and 20.8 Å³ per atom, and is listed with 11 atoms in its primitive cell. On its own mesh of k-points, that structure's gap is zero in r²SCAN.", "No lower state came from starting with parallel or opposed spins."]}, "run_times": {"relaxation_and_ground_state": ["The learned potential PET-MAD, first guess at the structure, which DFT may not use (11 atoms): 13 s on 4 vCPUs (Intel Xeon).", "r²SCAN single point, 8 runs (11 atoms): from 16 s (144 k-points, light settings) to 80 s (144 k-points, spin-polarised, light settings) on 4 vCPUs (Intel Xeon), summing to 4.7 min.", "r²SCAN single point, 5 runs (22 atoms, spin-polarised, light settings): from 18 s (72 k-points) to 55 s (100 k-points) on 16 vCPUs, summing to 2.6 min.", "r²SCAN relaxation, 2 runs (11 atoms): 18 s (200 k-points, 6 steps) and 26 s (400 k-points, 5 steps) on 16 vCPUs (Intel Xeon).", "r²SCAN single point with band energies (11 atoms, 200 k-points, bands at 174 k-points): 13 s on 16 vCPUs (AMD EPYC).", "Together these used 76 vCPU-minutes."]}}